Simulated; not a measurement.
{"formula": "Ca2Bi2Se5", "space_group": "P-3m1", "property": "point defect", "of": {"defect": "Sn on Bi's site"}, "method": {"name": "r²SCAN+rVV10 supercell at one k-point, searched from several starting structures in PBEsol, corrected for its size, and set against HSE06's band edges", "program": "VASP 6.6.1, with our DFT code for the band edges and the permittivity, and pydefect 0.10.1 for the correction", "known_error": "Twenty donors' levels were 0.15 eV from measured ones on average, but the seven deeper than 0.1 eV were 0.4 off and the worst 1.4, and localised holes were up to 0.8 eV too deep; formation energies were 0.5 eV off for Schottky and Frenkel pairs, nearly all in halides, and a like calculation of neutral oxygen vacancies was 0.8 eV off."}, "notes": ["Charges from +1 to −1 were calculated, in a supercell of 63 atoms whose images lie 11.0 Å apart. There, at one mean-value k-point, away from Γ, VASP relaxed nine defect structures with PBEsol, and then, with r²SCAN+rVV10, the best at each charge that the defect held. A relaxation stops, often at its first step in the second functional, once it is predicted to gain under 4 meV more in the first or 8 meV in the second, and that gain is counted. One that runs out of steps may have up to 50 meV left. The size correction (after Kumagai and Oba) uses a static permittivity of 12 to 37 by axis.", "The remaining notes are on the crystal's structure and ground state.", "The ground state's two gaps alone don't show whether spin–orbit coupling has inverted the bands.", "Without spin–orbit coupling, the gap in r²SCAN+rVV10 of a compound of Pb, Bi or Po can be far wider than the real one, as it is in PbTe and Bi₂Te₃.", "With spin–orbit coupling a gap in r²SCAN+rVV10 is usually too narrow, unless the bands are inverted, so it needn't be nearer the real one than the gap without."], "caution": "Some of these results are doubtful; see the notes after them.", "values": {"host_band_gap_eV": 1.44, "stable_charges": [1, 0, -1], "transition_levels": [{"charges": "+1/0", "above_valence_band_eV": 0.49, "below_conduction_band_eV": 0.95}, {"charges": "0/-1", "above_valence_band_eV": 0.64, "below_conduction_band_eV": 0.8, "kind": "hole localised at the defect"}], "formation_energy_with_fermi_level_at_valence_band_top_eV": {"+1": -0.01, "0": 0.48, "-1": 1.12}, "formation_energy_with_fermi_level_in_mid_gap_eV": 0.4, "growth_for_these_energies": {"favours_the_defect": "most", "chemical_potentials_from_elements_at_0_K_eV": {"Sn": -0.58, "Bi": -0.54}, "in_equilibrium_with": ["the phases into which the crystal would decompose, in its place", "solid Bi₂Se₃ from the Materials Project", "solid SnSe₂ from the Materials Project", "solid SnSe from the Materials Project"]}, "unpaired_electrons": {"+1": 0, "0": 1, "-1": 0}}, "structure": {"cell": {"a": 4.163, "c": 16.638}, "sites": [["Ca", "2d", "1/3", "2/3", 0.1027], ["Bi", "2c", 0, 0, 0.3227], ["Se", "1a", 0, 0, 0], ["Se", "2d", "1/3", "2/3", 0.4147], ["Se", "2d", "1/3", "2/3", 0.7955]], "relaxed_in": "r²SCAN+rVV10", "starting_structure": "a calculated one, made by putting other elements into a structure from the Materials Project or the Crystallography Open Database and relaxing it with the learned potential PET-OMat"}, "ground_state": {"method": "r²SCAN+rVV10", "program": "our DFT code", "energy_above_hull_meV_per_atom": 15, "magnetic_order": "none"}, "notes_on_the_results": {"notes": ["Aligned by the mean electrostatic potential, HSE06's valence-band top lies 0.20 eV below r²SCAN+rVV10's, and its conduction-band bottom 0.05 eV above r²SCAN+rVV10's, whose gap is 1.19 eV with the supercell's settings. These values leave out spin–orbit coupling, which narrows the ground state's gap by 0.69 eV. Unless it is said below, a deep level stays put while those edges move, so its depth changes by that edge's shift.", "At the level (0/−1) the hole is localised on a single Sn (one with 6 Se neighbours). Its energy is taken from the orbital that it empties, in the distorted cell with that orbital filled, since r²SCAN would spread it out, and moves with the valence-band top from r²SCAN to HSE06. In our tests holes that spread this far over their neighbours came out 0.2 to 0.3 eV too deep in a cell of the usual size.", "At a charge of −1, it has 6 Se at 2.89 to 3.16 Å, where Bi had 6 Se at 2.85 to 3.11 Å. At a charge of +1, it has 6 Se at 2.69 to 2.93 Å, where Bi had 6 Se at 2.85 to 3.11 Å. At a charge of 0 the defect has the localised hole. 32% of its orbital is on one Sn, with 31% in all on three Se nearby. The Sn's 6 bonds to Se, of 2.89 to 3.16 Å, shorten by between 0.05 and 0.14 Å.", "These energies put the crystal 15 meV per atom above its competing phases of other formulas, which is within the functional's error, so it is taken as level with them, which narrows the chemical potentials' range or fixes them.", "The following capture's numbers are only for information, and aren't settled, since the carrier is loosely trapped, and in GaN such a one's emission came out 0.8 eV too low. At a charge of 0 the defect can capture an electron from the conduction-band bottom, which frees 0.80 eV. The atoms then move, by 2.8 amu^½ Å in mass-weighted distance, and give 0.36 eV to phonons, so the emission peaks at 0.45 eV. Of that relaxation, 0.12 eV is the correction for the cell's size, mostly for the ions' polarisation beyond it. The motion and its forces are only those within the cell. By the forces that set off that motion, the phonons' mean energy is 19 meV, and so the Huang–Rhys factor is 19. That makes the band 0.19 eV wide at half its height in the cold, and 0.33 eV at 300 K. The two states' parabolas cross 0.14 eV up, which is the classical barrier to capture without light. Any error in HSE06's gap passes into these energies.", "With the Fermi level less than 0.01 eV above the valence-band top, or less than 0.32 eV below the conduction-band bottom, its energy is below zero, so it would form until it had pushed the Fermi level back.", "The charge 0 is stable by only 0.07 eV, which is within this method's error, so it may not be stable at all. Only the nearest neighbours are listed, so longer bonds may be left out."]}, "run_times": {"this_property": ["Our DFT code, r²SCAN single point, 2 runs (9 atoms): 6 s (36 k-points) and 13 s (225 k-points) on 4 vCPUs (AMD EPYC).", "Our DFT code, r²SCAN single point with band energies, 2 runs (9 atoms, 36 k-points): 7 s (bands at 5 k-points) and 18 s (bands at 59 k-points) on 4 vCPUs (AMD EPYC).", "Our DFT code, HSE06 single point (9 atoms, 98 k-points): 47 s on 16 vCPUs (AMD EPYC).", "Our DFT code, r²SCAN single point with band energies (9 atoms, 98 k-points, bands at 4 k-points): 9 s on 4 vCPUs (AMD EPYC).", "Our DFT code, r²SCAN DFPT Γ-point phonons, permittivity and Born charges with their ground state (9 atoms, 144 k-points, further k-points of its own for the field's response): 55 s on 16 vCPUs (AMD EPYC).", "pydefect, finite-size charge corrections, 15 runs: 3 s each on 4 vCPUs (AMD EPYC), summing to 45 s.", "Its runs, timed or not, include those on the perfect crystal, and any on an element, but not those behind its hull of competing phases."]}}